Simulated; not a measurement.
{"film": "amorphous InGaZnO₄ (cooled at 270 K/ps)", "defect": "one or two trapped holes", "series": "Trapped holes in amorphous InGaZnO₄ (cooled at 270 K/ps), from site to site", "method": "Plane-wave PAW DFT in our DFT code, at the one k-point (¼, ¼, ¼) and at the film's own fixed lattice. r²SCAN found the structures, with the middle of a smooth cutoff at 330 eV in the searches and then at 540 eV. HSE06, DD-PBE0 and HISS are single points at those structures, at 510 eV. DD-PBE0 has 1/ε∞ = 0.279 of exact exchange, by the film's calculated ε∞, and HISS is a double range-separated hybrid. An even number of electrons was relaxed without spin, and then tested for a lower magnetic state in r²SCAN, but not in the hybrids. \"HSE06, relaxed\" is no single point, but has each structure converged again in HSE06. At each charge DFT relaxed starting structures about the site. Where a first round of those gave a form of the wanted sort, with an even number of electrons, a learned potential proposed more. The lowest form of that sort was taken, which needn't be the lowest in the cell. Where hops were searched, it then settled, step by step, into any lower minimum that it reaches with its charge kept, either over less than 0.2 eV or, if that minimum is no hop away, by a way no higher than its lowest hop. The film wasn't annealed about it. No atom comes or goes, and charge 0 is the perfect film. At +2 two O are bonded, as a peroxide. The first starts lay within about 3.5 Å of the chosen O, and were followed wherever they relaxed to. At +1 one hole is trapped, within 4.2 Å of the chosen O, and may lie on other atoms. A single hole counts as trapped if two atoms have at least 0.45 of its spin in r²SCAN, by Hirshfeld's moments. r²SCAN tends to spread a hole, and to distort the film too little about it. It may find none where a hybrid would, and the hybrids' single points may bind one too weakly. That, or a missed form, would make the correlation energy U too low. So a hole was also relaxed in HSE06 directly, with the metals pushed back from one O near the defect, and the spin set there. It began from r²SCAN's lowest minimum, or from the form with no hole, and r²SCAN's starts may include its result. In \"HSE06, relaxed\", levels and comparisons between sites take the lower of the two forms, unless that hole went over 4.2 Å away. Where it's over 0.1 eV the lower, those comparisons leave out the other methods' values that involve this charge, as a film's means always do. They leave out those values in every method where HSE06's hole didn't stay at the defect, and r²SCAN's lies over 0.2 eV above one that spread or went elsewhere. A formation energy has the Fermi level at the same method's conduction edge and has Kumagai and Oba's correction for a charge's images. A level (q/q′) is the Fermi level at which those charges' lowest forms tie. Unless they say otherwise, levels are counted from the same method's conduction edge in the perfect cell, with its atoms at rest, so a positive one is in the band. The valence edge is that cell's highest filled level, and a level under it means that the holes would rather be in the band. Two charges' forms may lie at different places, and what is calculated from both then includes the energy of that move. The edges are from a 2×2×2 mesh through Γ. Electrons that spread over more than a quarter of the atoms are the band's, and give no value. Atoms' charges and spins, lengths and harmonic wavenumbers are r²SCAN's, the last with all but the defect's own atoms held. A free energy adds the ideal gases, those atoms' modes and an O₂'s spin states, less the chosen O's three modes for each O of the film that those atoms include or replace, and no other change in the film's vibrations or edges. To see whether the glass itself had relaxed, each of r²SCAN's forms was undone and relaxed, which can miss a gain. A form one hop away wasn't, and may include one. It's the end of a hop that was recorded, and others may end lower. In, Ga and Zn count as bonded to O, F or N within 2.65, 2.35 and 2.5 Å, and to Cl within 0.35 more. Two anions are bonded within 2.1 Å, or 2.3 with Cl. A metal's count of O leaves out an added O₂. Its bond to O is broken or made if it passes that length by 0.15 Å on both sides. Coordinates are in Å from the middle of the defect's anions, or from the O that has most of a lone hole, as are a form's distances to the chosen site and to other forms. The film's change leaves out any atom that is added or taken out, with its bonds.", "film's_making": "The film is modelled by 8 cubic, periodic and stoichiometric cells of 168 atoms, with no surface and no hydrogen of their own. A learned potential cooled each from a melt, at 270 K/ps from 1,900 to 700 K, at no pressure. r²SCAN relaxed the cells to zero pressure, though a cube keeps a shear stress of about 1 GPa, and aged them: it put a vacancy (neutral, and +2) or a proton at each O, or a hydride beside each metal atom, relaxed, undid that and relaxed again, and kept any form that was over 0.04 eV lower with no O–O or metal–metal bond. A wider search can still find lower ones. A sputtered or ALD film isn't made so, and its structure may differ.", "known_errors": "At 30 sites of ten such defects in three compositions, r²SCAN's search was repeated with up to twice the starts and other random shakes. Of their 55 forms, 51 kept their energy within 0.05 eV. The other four differed by 0.3 to 0.5 eV (20 to 35% of r²SCAN's mean gap), two each way, so a search can miss a lower form. In cells four times as large, relaxed again in r²SCAN at the lower cutoff and with no new search, 55 formation energies moved by 0.13 eV, and 39 levels by 0.12 (root mean squares; both about 9% of that gap). Those of charged added O, of two holes and of two trapped electrons moved by up to 0.5. One lone hole spread further there. At the same structures, 16 r²SCAN levels differed in VASP by 0.04 eV, and 47 formation energies by 0.08 (root mean squares; 3 and 6% of that gap). From each method's conduction edge, 27 two-electron levels of added O, and of N, F or Cl in an O's place, lay on average 0.60 eV higher in r²SCAN than in the RPA with G₀W₀'s edge, and 0.42 higher in HSE06 (20 and 14% of G₀W₀'s gap). DD-PBE0's and HISS's differed from the RPA's by 2 and 4% of it (root mean squares).", "lab_check": "No energy or level of this defect in an amorphous film was compared with a measurement, so those and their trends with composition are unchecked. We found no sound measured energy of a peroxide of In, Ga or Zn. In crystals, the enthalpies of making Li₂O₂, SrO₂ and BaO₂ from their metals' oxides and O₂ were compared with measured ones, at 298 K and with r²SCAN's harmonic modes. HSE06's were too high by 0.29 eV for each added O (a root mean square; 49% of their size), which misses our bar of 0.2 eV, DD-PBE0's by 49%, HISS's by 41% and r²SCAN's by 27%. HSE06's changes between metals were off by 17% of the measured changes, within our bar of 50%. In crystalline β-Ga₂O₃ a spin resonance is put down to a hole that traps itself on one O, though that is disputed. r²SCAN's search found none there, which is a miss. HSE06's direct relaxation was added after that, and so doesn't count, but traps one, with its level 0.14 eV (3% of the gap) over the valence edge. HSE06's gap of amorphous InGaZnO₄ is 21% under measured ones, and DD-PBE0's and HISS's are 8 to 9% over.", "cell": {"atoms": "In24 Ga24 Zn24 O96", "side_Å": 13.05, "film's_density_g/cm³": 5.75}, "site": "cell 2, site 119, an O that was chosen for having the largest share of its cell's highest filled level in r²SCAN", "that_O_in_the_perfect_film": {"its_metals_(and_how_many_O_each_has)": "Zn at 1.84 Å (3 O), Ga at 1.89 Å (5 O), Zn at 1.92 Å (4 O)", "Bader_charge_e": -1.26, "electron's_potential_energy_over_the_mean_at_O_eV": 0.66, "atoms_within_3.5_Å_of_it_xyz": "O 0.00 0.00 0.00; Zn -1.37 -0.47 1.13; Ga 1.08 1.48 0.46; Zn 1.52 -0.88 -0.78; O 1.29 0.55 2.18; O 1.93 1.09 -1.37; O -0.17 -0.76 -2.67; O -0.32 2.76 0.48; O -3.11 0.27 0.80; O 3.04 -1.18 0.42; O -2.36 1.46 -1.85; Ga -1.39 2.86 -1.11; In 0.69 1.21 -3.15"}, "cell's_gap_eV": {"r²SCAN": 1.41, "HSE06": 2.52, "DD-PBE0": 3.5, "HISS": 3.42, "HSE06, relaxed": 2.54}, "calculated_static_permittivity_in_the_correction": 12.3, "charges": [{"charge": "+2", "starting_structures": "43, of which 2 shared their charge with a band, or had no bond to hold it", "it_is": "a peroxide ion", "bonds": ["O–O at 1.498 Å"], "its_anions": [{"atom": "O", "its_metals_(and_how_many_O_each_has)": "Ga at 1.95 Å (4 O), Ga at 2.33 Å (5 O), In at 2.51 Å (5 O)", "Bader_charge_e": -0.73}, {"atom": "O", "its_metals_(and_how_many_O_each_has)": "Zn at 1.95 Å (4 O), Zn at 2.04 Å (5 O)", "Bader_charge_e": -0.68}], "from_the_chosen_site_Å": 1.48, "film's_change": {"furthest_move": "O by 1.02 Å", "move_over_0.5_Å": "3 O and 1 Ga", "bonds_broken": "2 In–O, 1 Ga–O and 1 Zn–O", "bonds_made": "2 Ga–O and 1 Zn–O"}, "atoms_within_3.5_Å_xyz": "O 0.48 0.42 0.39; O -0.48 -0.42 -0.39; Ga 0.53 1.81 -0.98; Zn 0.60 -0.87 -2.07; Zn -2.35 -0.24 0.10; Ga 2.45 -0.80 0.66; O 2.32 -1.28 -1.13; O -1.14 2.57 -0.87; In -0.07 1.24 2.70; O 1.08 1.07 -2.59; O -2.04 1.57 1.73; O 1.66 -2.02 1.80; O 1.74 2.88 -0.19; O 3.15 0.83 1.14", "its_own_atoms'_wavenumbers_cm⁻¹": [851, 514, 433, 306, 245, 168], "formation_energy_eV": {"r²SCAN": 2.87, "HSE06": 3.29, "DD-PBE0": 4.17, "HISS": 4.33, "HSE06, relaxed": 3.35}, "of_which_the_images'_correction_in_r²SCAN_eV": 0.43}, {"charge": "+1", "starting_structures": "11", "atoms_with_at_least_0.1_of_the_hole's_spin": [{"atom": "O", "its_metals_(and_how_many_O_each_has)": "Zn at 1.89 Å (3 O), Zn at 1.98 Å (5 O), Ga at 2.04 Å (5 O)", "Bader_charge_e": -0.89, "spin": 0.62}, {"atom": "O", "its_metals_(and_how_many_O_each_has)": "Ga at 1.88 Å (4 O), Ga at 1.95 Å (5 O), In at 2.14 Å (5 O)", "Bader_charge_e": -1.19, "spin": 0.21, "from_the_first_Å": 2.29}], "from_the_chosen_site_Å": 0.26, "film's_change": {"furthest_move": "O by 0.46 Å", "bonds_made": "1 Ga–O"}, "atoms_within_3.5_Å_xyz": "O 0.00 0.00 0.00; Zn -1.66 -0.32 0.83; Zn 1.56 -0.73 -0.97; Ga 1.06 1.74 0.21; O 1.16 0.68 1.85; O -0.33 -0.54 -2.58; O 1.82 1.24 -1.52; O -0.45 2.83 0.25; O 3.01 -0.99 0.24; O -3.28 0.49 0.38; O -2.01 -1.85 1.97; Ga 2.73 -0.35 1.95", "formation_energy_eV": {"r²SCAN": 1.29, "HSE06": 1.69, "DD-PBE0": 2.13, "HISS": 2.19, "HSE06, relaxed": 1.72}, "of_which_the_images'_correction_in_r²SCAN_eV": 0.1, "the_hole_as_it_relaxed_in_HSE06_directly,_with_that_method's_lengths_and_spins": {"atoms_with_at_least_0.1_of_the_hole's_spin": [{"atom": "O", "its_metals_(and_how_many_O_each_has)": "Zn at 1.90 Å (3 O), Zn at 2.00 Å (4 O), Ga at 2.06 Å (5 O)", "spin": 0.7}, {"atom": "O", "its_metals_(and_how_many_O_each_has)": "Ga at 1.88 Å (4 O), Ga at 1.95 Å (5 O), In at 2.14 Å (5 O)", "spin": 0.2, "from_the_first_Å": 2.25}], "from_the_chosen_site_Å": 0.29, "from_the_other_charges'_forms_Å": {"+2": 1.2}, "film's_change": {"furthest_move": "O by 0.44 Å"}, "formation_energy_eV": {"HSE06, relaxed": 1.72}}}], "between_the_charges'_forms_in_r²SCAN_Å": {"+2 and +1": 1.3}, "levels_from_the_conduction_edge_eV": {"(+2/0)": {"r²SCAN": -1.44, "HSE06": -1.65, "DD-PBE0": -2.09, "HISS": -2.17, "HSE06, relaxed": -1.67}, "(+2/+1)": {"r²SCAN": -1.58, "HSE06": -1.6, "DD-PBE0": -2.04, "HISS": -2.14, "HSE06, relaxed": -1.63}, "(+1/0)": {"r²SCAN": -1.29, "HSE06": -1.69, "DD-PBE0": -2.13, "HISS": -2.19, "HSE06, relaxed": -1.72}}, "those_levels_over_the_valence_edge_eV": {"(+2/0)": {"r²SCAN": -0.03, "HSE06": 0.88, "DD-PBE0": 1.42, "HISS": 1.25, "HSE06, relaxed": 0.87}, "(+2/+1)": {"r²SCAN": -0.17, "HSE06": 0.92, "DD-PBE0": 1.46, "HISS": 1.28, "HSE06, relaxed": 0.92}, "(+1/0)": {"r²SCAN": 0.12, "HSE06": 0.83, "DD-PBE0": 1.37, "HISS": 1.23, "HSE06, relaxed": 0.83}}, "correlation_energy_U,_the_second_electron's_level_less_the_first's_eV": {"r²SCAN": 0.3, "HSE06": -0.09, "DD-PBE0": -0.09, "HISS": -0.05, "HSE06, relaxed": -0.09}, "notes": ["In r²SCAN the level (+2/0) is under the valence edge, so that charge's holes would rather be in the band.", "In r²SCAN the level (+2/+1) is under the valence edge, so that charge's holes would rather be in the band."], "note_on_the_runs": "A run of rough relaxations has up to four, with the time of all and the steps of the longest.", "run_times": ["rough r²SCAN relaxations of a search, in our DFT code, 30 runs (168 atoms): 76 to 2,816 s each on 4 vCPUs (AMD EPYC, Intel Xeon).", "relaxations with a learned potential, and not DFT (168 atoms): 7 s on one shared H100.", "r²SCAN relaxation and single point, in our DFT code, 5 runs (168 atoms): 167 to 678 s each on 8 vCPUs (AMD EPYC, Intel Xeon).", "single points in HSE06, DD-PBE0, HISS, with the search for lower states, in our DFT code, 2 runs (168 atoms): 48 to 102 s each on one H100.", "HSE06 relaxation and single point, in our DFT code, 3 runs (168 atoms): 24 to 54 s each on one H100.", "r²SCAN force constants by finite differences, in our DFT code, 2 runs (168 atoms): 512 to 735 s each on 8 vCPUs (AMD EPYC, Intel Xeon).", "rough r²SCAN relaxations of a search, in our DFT code (168 atoms): 31 s on 8 vCPUs (AMD EPYC).", "single points in HSE06, DD-PBE0, HISS, with the search for lower states, in our DFT code (168 atoms): 40 s on one H200.", "HSE06 relaxation and single point, in our DFT code (168 atoms): 22 s on one H200.", "single points in r²SCAN, HSE06, DD-PBE0, HISS, with the search for lower states, in our DFT code (168 atoms): 123 s on one H200.", "single points in HSE06, with the search for lower states, in our DFT code (168 atoms): 35 s on one H200."]}